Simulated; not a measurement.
{"conductor": "CoSi (B20)", "boundary": "Σ5 (310) twin boundary", "disorientation_deg": 36.9, "series": ["The resistance of grain boundaries in CoSi (B20): twins by 180° on planes through [001]", "The resistance of grain boundaries in CoSi (B20): the misorientation of the (310) twin, on other planes through [001]", "The resistance of the Σ5 (310) twin boundary in cubic conductors"], "method": "Landauer transmission at zero bias between two semi-infinite perfect crystals, from plane-wave PAW DFT in our DFT code, in r²SCAN, PBEsol and LAK (the meta-GGA of Lebeda, Aschebrock and Kümmel), all on one structure. The junction's potential comes from a slab of 394 atoms, with about 25 Å or more of each crystal, k-points that span 57 Å or more, Fermi–Dirac occupations at 300 K and no search for lower electronic states. Each crystal's potential comes from a bulk run of its own. The plane waves fade out smoothly around 510 eV in r²SCAN, 390 eV in PBEsol and 570 eV in LAK. The conductance per area, G, is averaged over the electrons' energies at 300 K, with the atoms at rest, and is summed over 924 inequivalent k-points in r²SCAN, which the program refined. With G₁ and G₂ the perfect crystals' ballistic conductances, the specific resistance is 1/G − (1/G₁ + 1/G₂)/2, a formula that takes the arriving electrons' directions to be randomised. 1 fΩ m² is 10⁻¹⁵ Ω m². In r²SCAN, PBEsol and LAK we left out the program's second self-consistent run, at 300 K and on refined k-points.", "structure_found_by": "The clean boundary is flat, ordered and at 0 K. 1,966 trials on interatomic potentials, ranked by the learned potential PET-MAD, proposed its forms, at the crystal's own composition. r²SCAN relaxed the best in a periodic bicrystal, whose boundaries are about 13 Å apart, and this is the lowest that ended soundly, or the simplest that ties with it. It was then set between two perfect crystals at r²SCAN's lattice, which were held at the offset of that bicrystal's grains, and r²SCAN relaxed the 19 Å between them again, in a slab with about 7 Å or more of each.", "tests": "On 15 ordered grain boundaries in 11 conductors, 25 Å of each crystal in the slab changed the resistance by at most 0.5%. Relaxing a region about 10 Å thicker around each of those boundaries changed its resistance by at most 2%. As a second code, SIESTA with TBtrans repeated 200 of our smaller ordered boundaries in PBEsol, on the same structures and by the same formula. Of those, 95 had a guest, and 183 were drawn at random. It gave no result on 2 more. Our DFT code's whole resistance differed from SIESTA's by a median 1.3%, and by at most 20%.", "lab_check": "We found no usable measurement of the resistance of a boundary or fault in such a compound. On elemental metals' clean boundaries this method missed its lab check, as in earlier studies, since real polycrystals resisted up to several times as much.", "doubts": ["Some of these results are doubtful; see the notes after them."], "results": {"r²SCAN": {"specific_resistance_fOhm_m2": 34.2, "conductance_per_fOhm_m2": 0.02025, "perfect_crystal's_ballistic_conductance_per_fOhm_m2": 0.0657, "percent_of_channels_reflected": 69.2, "program's_estimate_of_the_k_sum's_error_in_the_conductance_percent": 0.8}, "PBEsol": {"specific_resistance_fOhm_m2": 30.0, "conductance_per_fOhm_m2": 0.02306, "perfect_crystal's_ballistic_conductance_per_fOhm_m2": 0.0751, "percent_of_channels_reflected": 69.3, "program's_estimate_of_the_k_sum's_error_in_the_conductance_percent": 0.8}, "LAK": {"specific_resistance_fOhm_m2": 38.1, "conductance_per_fOhm_m2": 0.01805, "perfect_crystal's_ballistic_conductance_per_fOhm_m2": 0.0577, "percent_of_channels_reflected": 68.7, "program's_estimate_of_the_k_sum's_error_in_the_conductance_percent": 0.8}}, "range_across_methods_as_percent_of_their_mean": 23.5, "resistivity_that_one_such_boundary_across_a_line_every_10_nm_would_add_uOhm_cm": {"r²SCAN": 342, "PBEsol": 300, "LAK": 381}, "copper_calculated_likewise": {"boundary": "Σ5 (210)[001] symmetric tilt boundary", "specific_resistance_fOhm_m2": {"r²SCAN": 0.142, "PBEsol": 0.14, "LAK": 0.146}, "this_boundary's_over_that": {"r²SCAN": 240, "PBEsol": 210, "LAK": 260}}, "the_boundary": {"about": "In r²SCAN, for the clean boundary in the periodic bicrystal. A bond joins unlike atoms within 2.99 Å. An atom is disturbed if its neighbours lie, as a root mean square, over a tenth of the shortest bond from their places in either grain.", "lattice_constants_A": [4.382, 4.382, 4.382], "energy_J_m2": 1.227, "excess_volume_A3_per_A2": 0.27, "repeat's_area_A2": 60.7, "the_boundary's_plane_is": "no mirror or glide plane", "disturbed_atoms_per_nm2": 32.9, "net_bonds_missing_per_nm2": 13.2, "shortest_distances_A": {"bicrystal": {"Co–Co": 2.57, "Co–Si": 2.18, "Si–Si": 2.5}, "bulk": {"Co–Co": 2.7, "Co–Si": 2.29, "Si–Si": 2.71}}}, "its_electrons": {"method": "r²SCAN", "percent_reflected_at_0.15_eV_below_the_Fermi_level_at_it_and_0.15_eV_above": [72, 58, 50], "least_and_most_Bader_charge_e": {"between_the_crystals": {"Si": [0.36, 0.62], "Co": [-0.63, -0.38]}, "in_the_lower_crystal": {"Si": 0.53, "Co": -0.53}}}, "structure": {"repeat_in_the_plane_A": [[4.3824, 0.0, 0.0], [0.0, 13.8583, 0.0]], "lower_crystal": {"fills_the_heights_below_A": 3.442, "vectors_A": [[4.3824, 0.0, 0.0], [0.0, 13.8583, 0.0], [0.0, -4.1575, 1.3858]], "atoms_A": [["Co", 2.293, 3.407, 4.755], ["Co", 4.485, 0.75, 6.605], ["Co", 3.208, 2.311, 8.395], ["Co", 5.399, 3.233, 7.123], ["Si", 5.352, 1.473, 8.624], ["Si", 3.161, 4.07, 6.894], ["Si", 4.532, 2.599, 5.074], ["Si", 2.34, 1.558, 6.286]]}, "atoms_between_A": [["Si", 2.34, 9.871, 3.511], ["Si", 0.15, 6.751, 3.692], ["Co", 0.101, 9.058, 3.833], ["Si", 3.16, 12.387, 4.113], ["Co", 3.211, 0.931, 4.236], ["Co", 1.017, 11.548, 4.344], ["Si", 0.97, 0.093, 4.46], ["Co", 2.293, 3.411, 4.762], ["Si", 2.34, 5.711, 4.909], ["Si", 0.15, 2.609, 5.082], ["Co", 0.099, 4.907, 5.233], ["Si", 3.162, 8.213, 5.51], ["Co", 3.208, 10.619, 5.604], ["Co", 1.015, 7.372, 5.75], ["Si", 0.974, 9.775, 5.838], ["Co", 2.295, 13.124, 6.122], ["Si", 2.341, 1.576, 6.288], ["Si", 0.146, 12.31, 6.433], ["Co", 0.106, 0.772, 6.596], ["Si", 3.161, 4.076, 6.924], ["Co", 3.201, 6.454, 7.03], ["Co", 1.018, 3.244, 7.151], ["Si", 0.968, 5.619, 7.273], ["Co", 2.287, 8.922, 7.524], ["Si", 2.332, 11.252, 7.621], ["Si", 0.148, 8.113, 7.853], ["Co", 0.103, 10.427, 7.938], ["Si", 3.159, 13.813, 8.252], ["Co", 3.218, 2.327, 8.428], ["Co", 1.023, 12.968, 8.457], ["Si", 0.974, 1.497, 8.638], ["Co", 2.296, 4.789, 8.97], ["Si", 2.34, 7.071, 9.098], ["Si", 0.148, 3.998, 9.301], ["Co", 0.086, 6.285, 9.431], ["Si", 3.167, 9.559, 9.612], ["Co", 3.22, 12.02, 9.654], ["Si", 0.971, 11.164, 9.883], ["Co", 1.009, 8.713, 9.915], ["Co", 2.3, 0.692, 10.302], ["Si", 2.369, 2.978, 10.511], ["Si", 0.138, 13.732, 10.59], ["Co", 0.085, 2.145, 10.86], ["Si", 3.171, 5.504, 11.224], ["Co", 3.172, 7.831, 11.258], ["Co", 1.044, 4.63, 11.345], ["Si", 0.982, 6.961, 11.502], ["Co", 2.261, 10.339, 11.511], ["Si", 2.292, 12.667, 11.58], ["Co", 0.07, 11.841, 11.901], ["Si", 0.106, 9.551, 11.903], ["Si", 3.287, 1.322, 12.747], ["Si", 1.096, 2.836, 12.747], ["Co", 3.287, 3.771, 12.747], ["Co", 1.096, 0.423, 12.747], ["Si", 2.085, 9.551, 13.59], ["Co", 2.121, 11.841, 13.592], ["Si", 4.282, 12.667, 13.913], ["Co", 4.313, 10.339, 13.982], ["Si", 1.209, 6.961, 13.991], ["Co", 1.147, 4.63, 14.148], ["Co", 3.401, 7.831, 14.235], ["Si", 3.403, 5.504, 14.27], ["Co", 2.106, 2.145, 14.633], ["Si", 2.053, 13.732, 14.903], ["Si", 4.205, 2.978, 14.982], ["Co", 4.273, 0.692, 15.192], ["Co", 1.182, 8.713, 15.579], ["Si", 1.22, 11.164, 15.61], ["Co", 3.354, 12.02, 15.839], ["Si", 3.406, 9.559, 15.881], ["Co", 2.105, 6.285, 16.063], ["Si", 2.043, 3.998, 16.192], ["Si", 4.234, 7.071, 16.395], ["Co", 4.278, 4.789, 16.523], ["Si", 1.217, 1.497, 16.856], ["Co", 1.168, 12.968, 17.036], ["Co", 3.356, 2.327, 17.066], ["Si", 3.414, 13.813, 17.241], ["Co", 2.089, 10.427, 17.555], ["Si", 2.044, 8.113, 17.64], ["Si", 4.241, 11.252, 17.873], ["Co", 4.287, 8.922, 17.969], ["Si", 1.223, 5.619, 18.221], ["Co", 1.174, 3.244, 18.342], ["Co", 3.372, 6.454, 18.463], ["Si", 3.412, 4.076, 18.569], ["Co", 2.085, 0.772, 18.897], ["Si", 2.045, 12.31, 19.061], ["Si", 4.232, 1.576, 19.205], ["Co", 4.279, 13.124, 19.371], ["Si", 1.217, 9.775, 19.656], ["Co", 1.176, 7.372, 19.743], ["Co", 3.365, 10.619, 19.89], ["Si", 3.412, 8.213, 19.983], ["Co", 2.092, 4.907, 20.26], ["Si", 2.042, 2.609, 20.411], ["Si", 4.234, 5.711, 20.584], ["Co", 4.28, 3.411, 20.731], ["Si", 1.222, 0.093, 21.033], ["Co", 1.174, 11.548, 21.149], ["Co", 3.363, 0.931, 21.258], ["Si", 3.413, 12.387, 21.38], ["Co", 2.09, 9.058, 21.66], ["Si", 2.041, 6.751, 21.801], ["Si", 4.234, 9.871, 21.982]], "upper_crystal": {"fills_the_heights_above_A": 22.051, "vectors_A": [[-4.3824, 0.0, 0.0], [0.0, -13.8583, 0.0], [0.0, 4.1575, 1.3858]], "atoms_A": [["Co", 2.089, 10.451, 17.502], ["Co", -0.102, 13.108, 19.352], ["Co", 1.174, 11.548, 21.141], ["Co", -1.017, 10.626, 19.87], ["Si", -0.97, 12.385, 21.371], ["Si", 1.221, 9.788, 19.64], ["Si", -0.149, 11.259, 17.821], ["Si", 2.042, 12.3, 19.033]]}}, "notes_on_the_results": {"doubts": ["In r²SCAN, PBEsol and LAK: a crystal has few channels. ", "In r²SCAN and LAK: the program warned of cutoff below recommended."]}, "run_times": ["r²SCAN relaxation between two leads, in our DFT code (186 atoms): 15 s on one H200.", "r²SCAN transmission in our DFT code, in which at least one calculation stopped for want of memory: 153 s on 32 vCPUs (AMD EPYC).", "r²SCAN transmission in our DFT code (394 atoms): 1,513 s on one H100.", "PBEsol transmission in our DFT code, in which at least one calculation stopped for want of memory: 677 s on 32 vCPUs (AMD EPYC).", "PBEsol transmission in our DFT code (394 atoms): 1,442 s on one H100.", "LAK transmission in our DFT code, in which at least one calculation stopped for want of memory: 132 s on 32 vCPUs (AMD EPYC).", "LAK transmission in our DFT code (394 atoms): 1,626 s on one H100."]}